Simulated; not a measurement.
{"formula": "Sm4Pd4Si3", "space_group": "C2/c", "property": "band gap", "method": {"name": "HSE06, without phonons or spin–orbit coupling", "program": "our DFT code", "known_error": "In our tests HSE06 closed several narrow gaps, of up to 0.3 eV, and an optical one of 0.75 eV. A zero can also be false where the real crystal has a lower symmetry."}, "notes": ["The remaining notes are on the crystal's structure and ground state.", "Sm is calculated as trivalent, with its 4f electrons held in the core, so their moment and levels are left out. Its PAW file is pslibrary's, regenerated with an added f projector that was set by agreement with VASP."], "values": {"band_gap_eV": 0.0}, "structure": {"cell": {"a": 21.11, "b": 5.552, "c": 7.964, "beta": 108.95}, "sites": [["Sm", "8f", 0.0674, 0.1355, 0.1666], ["Sm", "8f", 0.1701, 0.3768, 0.8933], ["Pd", "8f", 0.0661, 0.3692, 0.5144], ["Pd", "8f", 0.2238, 0.1381, 0.3004], ["Si", "4e", 0, 0.6574, 0.25], ["Si", "8f", 0.1714, 0.1233, 0.5479]], "relaxed_in": "r²SCAN", "starting_structure": "a calculated one from the Materials Project"}, "ground_state": {"method": "r²SCAN", "program": "our DFT code", "energy_above_hull_meV_per_atom": 49, "band_gap_eV": 0.0, "magnetic_order_without_4f_moments": "none"}, "run_times": {"this_property": ["Our DFT code, HSE06 single point with band energies (22 atoms, 36 k-points, bands at 11 k-points): 9.0 min on 32 vCPUs (AMD EPYC)."]}}